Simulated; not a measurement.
{"formula": "MnCu4Zn3", "space_group": "R-3m", "property": "magnetic moments under pressure", "method": {"name": "r²SCAN, from cells of slightly less and more volume with the shape and atoms relaxed, at 0 K", "program": "dft", "known_error": "In our tests of r²SCAN on three strongly magnetic metals, the net moment's fall with pressure was within 12% of the measured one in two of them, but three times too small in YFe₂, and in 29 crystals whose d ln m/d ln V was 1 or more, another meta-GGA found no magnetic order in half, and typically differed by a factor of two in the rest."}, "notes": ["The remaining notes are on the crystal's structure and ground state.", "r²SCAN can give a metal moments that are too large, or that the real one lacks, and can choose the wrong order."], "structure": {"cell": {"a": 4.15, "c": 20.347}, "sites": [["Mn", "3a", 0, 0, 0], ["Cu", "6c", 0, 0, 0.1271], ["Cu", "6c", 0, 0, 0.3774], ["Zn", "3b", 0, 0, 0.5], ["Zn", "6c", 0, 0, 0.2523]], "relaxed_in": "r²SCAN", "starting_structure": "a calculated one from the Alexandria database"}, "values": {"log_moment_slope_with_log_volume": 0.39, "hydrostatic_bulk_modulus_GPa": 127}, "ground_state": {"method": "r²SCAN", "program": "dft", "energy_above_hull_meV_per_atom": 22, "magnetic_order": "antiferromagnetic"}, "notes_on_the_results": {"notes": ["With 2% less and more volume (steps of 0.02 in ln V), and the shape and atoms relaxed, in the same magnetic order, the pressure changes by +2.67 and −2.42 GPa, which is a bulk modulus of 127 GPa. Each 1% of volume changes a by 0.33% and c by 0.34%.", "The integral of the spin density's size, which is 0.58 μB per atom, changes by −0.80% when squeezed and by +0.76% when stretched, so d ln m/d ln V is 0.39."]}, "run_times": {"this_property": ["r²SCAN relaxation in a fixed cell, 5 runs (16 atoms, 432 k-points, spin-polarised): from 26 s (1 step) to 48 s (3 steps) on 16 vCPUs (Intel Xeon), summing to 2.9 min."]}}